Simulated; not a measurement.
{"step": "N2H4* → NH2NH* + H*", "covered_by": "PF3*, 3 in the cell, or 2.9 a nm²", "face": "Ir(111)", "about": "Part of a network of reactions for the thermal atomic layer deposition of Ir on itself. The slab was cut from the crystal at rev-vdW-DF2's lattice (a = 3.859 Å), and is 11.1 Å thick, with its lowest 67% of atoms held. In rev-vdW-DF2's tests of this slab with Cl, CO and an adatom, a finer k-mesh than the energies' moved an energy of adsorption by up to 0.02 eV (1.0%), a wider cell (where the site was the same) by 0.05 eV (2.3%), and more held layers by 0.06 eV (2.9%), where the percentages are of those energies' mean size.", "method": "Plane-wave PAW DFT in our DFT code. rev-vdW-DF2 made the structures and vibrations, from starts that learned potentials proposed, and r²SCAN+rVV10, optB88-vdW and RPBE are single points on those structures. optB88-vdW is close kin to rev-vdW-DF2, so their agreement shows little. RPBE has no dispersion, so it binds large fragments too weakly, to the slab and to each other. A star marks what is adsorbed. Energies are electronic, with no zero-point energy unless they say so. PET-MAD ran with D3 dispersion. The slab is Ir96, with its lowest 64 atoms held, in a cell of 1.03 nm² by 27.5 Å, with a dipole correction. Its k-mesh is 2×2 shifted for structures and 3×3 shifted for energies, which are extrapolated from a Gaussian smearing of 0.2 eV. Each energy had a search for lower electronic states. rev-vdW-DF2's also tested for a magnet, and the other methods have spin only where it found one. In a bond or a structure the slab's atoms are marked (s) and the layer's (l), and z is from the slab's highest atom under the layer alone. Atoms count as bonded within 1.22 times the sum of their covalent radii plus 0.1 Å, and hollows of different stacking aren't told apart. Wavenumbers are with the slab held still, so by the reduced mass the stretch of a bond to one of its atoms is too low, by up to about half where that atom is much the lighter. The layer is held still too, so the stretch of a heavy atom's bond to one of its light atoms can be several times too low. The layer's copies are spectators, and whatever the equation names is added to them. Every structure has that same count, which stay whole on the slab but are arranged anew, and its energy is taken against the layer alone, as its own search arranged it, which needn't be the lowest way. What is added can squeeze the spectators into the rest of a small cell, which can cost more than on a wide face at this coverage. Only a metal atom that is added, bare or in a complex, may bond to spectators, and not if one of its ligands is their like. Any other bond to one counts as another species, and so as another step. Whether such a layer would form, or last at a process's temperature, isn't tested here. Each reactant and product is at its lowest found, in a cell of its own with the whole layer.", "the_layer_alone_in_rev-vdW-DF2": {"copies_by_their_bonds": {"P to 1 Ir": 3}}, "search": "The learned potential PET-MAD began 18 scans and 40 guesses with the bonds half made, tried tops in 64 further arrangements of the spectators, and refined the lowest. DFT tried 3 of its lowest paths, and a lower one may exist. Moves between sites, of the spectators too, are taken to be faster than the step.", "known_errors": ["Against 15 barriers of small molecules on Ru, Rh, Ir and NiAl, derived from measurements (three are those of functionals that match molecular beams, one of them RPBE), the mean absolute error was 0.41 eV (46% of the mean size) in rev-vdW-DF2, 0.50 (55%) in r²SCAN+rVV10, 0.35 (39%) in optB88-vdW and 0.16 (18%) in RPBE. On average rev-vdW-DF2 put the 7 from the gas 0.56 eV (77%) too low, the 5 splittings on the surface 0.29 eV (31%) too low and the 3 recombinations 0.28 eV (22%) too high. In rev-vdW-DF2, 29 differences between them of over 0.2 eV (0.87 on average) were 58% off, and 86% had the right sign. So rev-vdW-DF2 missed our pass mark (0.2 eV and 25%, with differences under 50% off and 85% right in sign). RPBE met it. Trends between faces are barely tested. No measured case had a halogen, a precursor or a large ligand, or was on Mo or a silicide.", "That check is of clean faces. Among spectators only two values were checked, water's binding among O on Ru and CO's barrier to burning among O on Rh (with 0.44 of a layer, against the measured 0.5), and the mean absolute error was 0.18 eV (20% of the mean size) in rev-vdW-DF2, 0.33 (37%) in r²SCAN+rVV10, 0.18 (21%) in optB88-vdW and 0.27 (30%) in RPBE. These are too few for a pass.", "A lower arrangement may exist. A fragment that is no step's reactant has seldom had such a start.", "Of 161 random states and tops on covered faces, a search twice as long from another seed found one lower by over 0.1 eV for 29 (18%), by 1.12 eV at most, and only a higher one for 25. It found one for 1 of the 2 that had none.", "In 14 random cases with no spin in the narrower cells, VASP's r²SCAN+rVV10 gave the saddles' heights over their two ends within 0.008 eV of this program's on average (1.0% of their mean size), and 0.04 eV at worst."], "outcome": "The top is a saddle that was converged on DFT's forces, with a negative curvature along its mode. DFT relaxations from its two sides gave the structures before and after it. Those could stop at 0.05 eV/Å, so either may be a shelf and no true minimum.", "top_above_the_reactants_eV": {"covered": {"rev-vdW-DF2": 0.79, "r²SCAN+rVV10": 0.83, "optB88-vdW": 0.83, "RPBE": 0.84, "range": "0.05 eV, 6% of their mean size (0.04 eV without RPBE)"}, "clean": {"rev-vdW-DF2": 0.69, "r²SCAN+rVV10": 0.74, "optB88-vdW": 0.71, "RPBE": 0.72}}, "top_above_the_free_molecule_eV": {"covered": {"rev-vdW-DF2": -1.01, "r²SCAN+rVV10": -1.17, "optB88-vdW": -0.95, "RPBE": 0.08, "range": "1.25 eV, 156% of their mean size (0.22 eV without RPBE)", "signs": "differ, but only by RPBE's"}, "clean": {"rev-vdW-DF2": -1.04, "r²SCAN+rVV10": -1.26, "optB88-vdW": -0.93, "RPBE": -0.02}}, "top_above_the_products_eV": {"covered": {"rev-vdW-DF2": 0.99, "r²SCAN+rVV10": 1.12, "optB88-vdW": 0.99, "RPBE": 0.93, "range": "0.19 eV, 19% of their mean size (0.13 eV without RPBE)"}, "clean": {"rev-vdW-DF2": 1.02, "r²SCAN+rVV10": 1.14, "optB88-vdW": 1.01, "RPBE": 0.96}}, "reaction_energy_eV": {"covered": {"rev-vdW-DF2": -0.2, "r²SCAN+rVV10": -0.29, "optB88-vdW": -0.16, "RPBE": -0.09, "range": "0.20 eV, 108% of their mean size (0.13 eV without RPBE)", "signs": "agree"}, "clean": {"rev-vdW-DF2": -0.33, "r²SCAN+rVV10": -0.4, "optB88-vdW": -0.3, "RPBE": -0.24}}, "rise_of_the_top_from_the_clean_face_eV": {"rev-vdW-DF2": 0.03, "r²SCAN+rVV10": 0.08, "optB88-vdW": -0.02, "RPBE": 0.1, "range": "0.12 eV, of values near zero (0.10 eV without RPBE)", "signs": "too near zero to tell"}, "rates": {"about": "By transition-state theory, at kT/h over the highest in free energy of the top and the two sides, with no tunnelling, diffusion or count of equivalent paths. Where two fragments meet, a constant is per site, and is to be multiplied by both coverages. The adsorbate's atoms vibrate harmonically on a rigid slab, with imaginary modes and those under 50 cm⁻¹ raised to that, which understates the entropy of what is loosely bound. They leave out the layer's own vibrations and the entropy of its arrangements.", "°C": [200, 300, 400], "forward": {"rev-vdW-DF2_zero_point_change_to_the_top_eV": -0.2, "rev-vdW-DF2_prefactor_over_the_top_at_300_°C_per_s": "2.9e+12", "log10_rate_constant_per_s": {"rev-vdW-DF2": [6.2, 7.3, 8.1], "r²SCAN+rVV10": [5.8, 7.0, 7.9], "optB88-vdW": [5.8, 7.0, 7.8], "RPBE": [5.6, 6.8, 7.7], "range": [0.6, 0.5, 0.4], "range_without_RPBE": [0.4, 0.3, 0.3]}}, "backward": {"rev-vdW-DF2_zero_point_change_to_the_top_eV": -0.07, "rev-vdW-DF2_prefactor_over_the_top_at_300_°C_per_s": "8.2e+12", "log10_rate_constant_per_s": {"rev-vdW-DF2": [3.0, 4.8, 6.0], "r²SCAN+rVV10": [1.7, 3.7, 5.1], "optB88-vdW": [3.1, 4.8, 6.1], "RPBE": [3.7, 5.3, 6.5], "range": [2.0, 1.6, 1.4], "range_without_RPBE": [1.4, 1.1, 1.0]}}, "from_the_gas": {"about": "Of an ideal gas that is trapped at every collision, and then either leaves or takes this step, on 15 sites a nm². It assumes a free way to where the path begins, which may be a ready hole in the layer, so the real chance may be orders of magnitude lower.", "collisions_per_site_and_s_at_10_Pa": [14000.0, 13000.0, 12000.0], "log10_chance_per_collision_if_the_way_in_is_free": {"rev-vdW-DF2": [0.0, 0.0, 0.0], "r²SCAN+rVV10": [0.0, 0.0, 0.0], "optB88-vdW": [0.0, 0.0, 0.0], "RPBE": [-4.7, -4.6, -4.6], "range": [4.7, 4.6, 4.6], "range_without_RPBE": [0.0, 0.0, 0.0]}}}, "in_rev-vdW-DF2": {"apart": {"N2H4*": "N to 1 Ir (×2)", "H*": "H to 1 Ir", "NH2NH*": "N to 2 Ir; N to 1 Ir"}, "along_the_path": {"before": {"eV_against_the_top_on_the_structures_mesh": -0.8, "parting_N1–H2_Å": 1.03, "bonded": "N to 1 Ir (×2)"}, "top": {"eV_against_the_top_on_the_structures_mesh": 0.0, "parting_N1–H2_Å": 1.49, "bonded": "N to 1 Ir (×2); H to 1 Ir"}, "after": {"eV_against_the_top_on_the_structures_mesh": -0.57, "parting_N1–H2_Å": 2.77, "bonded": "N to 1 Ir (×2); H to 1 Ir"}}, "at_the_top": {"bonds_to_the_slab_Å": {"N1–Ir(s)": [2.09], "H2–Ir(s)": [1.75], "N4–Ir(s)": [2.15]}, "own_bonds_Å": {"N1–H3": 1.03, "N1–N4": 1.45, "N4–H5": 1.03, "N4–H6": 1.03}, "bader_charge_e": 0.09, "bader_charges_e": {"N1": -0.61, "H2": 0.17, "H3": 0.38, "N4": -0.67, "H5": 0.41, "H6": 0.42}, "work_function_eV": {"the_layer_alone": 5.55, "with_it": 4.85}, "wavenumbers_cm-1": "1038i 179 231 330 397 500 637 680 890 904 1099 1172 1200 1285 1551 3282 3299 3365", "to_the_nearest_spectators_Å": ["H6–F(l) 2.17", "H5–F(l) 2.45", "H6–F(l) 2.76"], "structure_Å": "N1 0.00 0.00 1.81; H2 -1.31 -0.53 1.34; H3 0.59 -0.27 2.61; N4 -0.38 1.40 1.88; H5 0.38 1.97 2.28; H6 -1.23 1.50 2.45; Ir(s) 0.64 -0.40 -0.14; Ir(s) -2.12 -0.45 -0.21; Ir(s) -0.72 1.95 -0.17; F(l) -2.45 3.21 3.02; F(l) 2.22 3.46 2.92; F(l) -3.72 0.42 2.93"}}, "doubts": ["The barrier to getting through the layer from the gas has no estimate here, and may be what limits this step."], "run_times": ["a search for a fragment's layers with the learned potential PET-MAD (128 atoms): 2,328 s on 16 vCPUs (AMD EPYC).", "anneals by molecular dynamics, and relaxations with a learned potential, and not DFT (108 atoms): 124 s on one shared H100.", "relaxations with a learned potential, and not DFT (108 atoms): 2 s on one shared H100.", "rev-vdW-DF2 relaxation of a slab in our DFT code, 5 runs (108 atoms): 72 to 268 s each on 16 vCPUs (AMD EPYC, Intel Xeon).", "rev-vdW-DF2 single point on a slab in our DFT code, with a search for lower electronic states, 3 runs (108 to 114 atoms): 36 to 1,106 s each on 16 vCPUs (AMD EPYC, Intel Xeon).", "a search for a fragment's poses with the learned potential PET-MAD (102 atoms): 273 s on 16 vCPUs (AMD EPYC).", "a search for a step's saddles with the learned potential PET-MAD, 2 runs (102 to 114 atoms): 1,114 to 1,765 s each on 16 vCPUs (AMD EPYC).", "a search for a fragment's poses among spectators with the learned potential PET-MAD (114 atoms): 459 s on 16 vCPUs (Intel Xeon).", "rev-vdW-DF2 search for a saddle and its ends in our DFT code, with the learned potential PET-MAD choosing the steps (114 atoms): 2,382 s on 16 vCPUs (Intel Xeon).", "r²SCAN+rVV10 single point on a slab in our DFT code, with a search for lower electronic states, 2 runs (108 to 114 atoms): 253 to 260 s each on 16 vCPUs (AMD EPYC).", "optB88-vdW single point on a slab in our DFT code, with a search for lower electronic states, 2 runs (108 to 114 atoms): 64 to 108 s each on 16 vCPUs (AMD EPYC).", "RPBE single point on a slab in our DFT code, with a search for lower electronic states, 2 runs (108 to 114 atoms): 71 to 78 s each on 16 vCPUs (AMD EPYC).", "rev-vdW-DF2 force constants of an adsorbate by finite differences in our DFT code (114 atoms): 1,119 s on 16 vCPUs (Intel Xeon)."]}